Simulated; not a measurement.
{"formula": "AgPdRhF6", "space_group": "P4_2nm", "property": "piezoelectric response", "method": {"name": "r²SCAN, from the Berry phases and stresses of strained cells, the Born charges and the vibrations at Γ, at 0 K", "program": "dft", "known_error": "In our tests of r²SCAN on three crystals like wurtzite, d₃₃ was 2 to 20% from the measured one, and a soft crystal's coefficients, or those whose electrons' and atoms' parts largely cancel, can be much further off; none of those tests was on a magnet."}, "notes": ["The remaining notes are on the crystal's structure and ground state.", "r²SCAN can choose the wrong magnetic order, or give one to a crystal that really has none."], "caution": "The crystal's structure or ground state is in some doubt; see the notes after the results.", "structure": {"cell": {"a": 5.005, "c": 10.162}, "sites": [["Ag", "2a", 0, 0, 0], ["Pd", "2a", 0, 0, 0.3292], ["Rh", "2a", 0, 0, 0.6656], ["F", "4c", 0.1763, 0.1763, 0.5123], ["F", "4c", 0.1914, 0.1914, 0.8109], ["F", "4c", 0.2184, 0.2184, 0.1719]], "relaxed_in": "r²SCAN", "starting_structure": "a calculated one from the Alexandria database"}, "values": {"largest_longitudinal_e_C_per_m2": null, "largest_longitudinal_d_pC_per_N": null, "largest_shear_d_pC_per_N": null, "size_of_hydrostatic_d_pC_per_N": null, "largest_longitudinal_g_mV_m_per_N": null, "largest_thickness_coupling_k2_percent": null, "largest_shear_thickness_coupling_k2_percent": null, "largest_clamped_film_e31f_C_per_m2": null, "largest_harvesting_figure_GPa": null, "e_C_per_m2": null, "d_pC_per_N": null}, "ground_state": {"method": "r²SCAN", "program": "dft", "energy_above_hull_meV_per_atom": 41, "magnetic_order": "antiferromagnetic"}, "notes_on_the_results": {"notes": ["No reliable coefficients were found. A vibration at Γ is imaginary, at 40i cm⁻¹, so in r²SCAN the crystal would distort, unless zero-point motion or heat holds it. The response to a strain is given only at a minimum. That vibration's kinetic energy is 100% F. Moving the atoms along the vibration at 40i cm⁻¹ would lower the space group to Pnn2.", "The remaining notes are on the crystal's structure and ground state.", "Without a U, the gap in r²SCAN of a compound with moments on an open d shell can be several times too narrow."]}, "run_times": {"this_property": ["r²SCAN finite-difference Γ-point phonons with their ground state (36 atoms, 72 k-points, spin-polarised): 1.8 h on 16 vCPUs (Intel Xeon).", "r²SCAN single point with Berry-phase polarisation, 55 runs (36 atoms, 128 k-points, spin-polarised): 1.8 to 6.9 min each on 16 vCPUs, summing to 3.9 h.", "HSE06 single point (36 atoms, 24 k-points, spin-polarised): 3.5 min on 16 vCPUs (Intel Xeon).", "HSE06 DFPT permittivity and Born charges with their ground state (36 atoms, 24 k-points, further k-points of its own for the field's response, spin-polarised): 44 min on 32 vCPUs (Intel Xeon).", "Together these used 116 vCPU-hours."]}}